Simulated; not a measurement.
{"formula": "Bi3AsSe3", "space_group": "P2_1/m", "property": "spin–orbit splittings at the band edges", "method": {"name": "r²SCAN with spin–orbit coupling", "program": "dft", "known_error": "In our tests on 11 semiconductors with no atom heavier than tellurium, r²SCAN's split-off energies were typically 5% under the measured ones (in Carrier and Wei, arXiv:cond-mat/0403409), while its gaps are usually too narrow, and its spin splittings have had only one test against measurement (Sakano et al., arXiv:1205.3005)."}, "notes": ["The bands, and so the gap, were made self-consistent with spin–orbit coupling, with no atom moved.", "The remaining notes are on the crystal's structure and ground state.", "Without spin–orbit coupling, the gap in r²SCAN+rVV10 of a compound of Pb, Bi or Po can be far wider than the real one, as it is in PbTe and Bi₂Te₃.", "With spin–orbit coupling a gap in r²SCAN+rVV10 is usually too narrow, so it needn't be nearer the real one than the gap without."], "structure": {"cell": {"a": 8.431, "b": 4.177, "c": 11.841, "beta": 93.71}, "sites": [["Bi", "2e", 0.1283, 0.25, 0.3645], ["Bi", "2e", 0.1584, 0.25, 0.881], ["Bi", "2e", 0.6295, 0.25, 0.3508], ["As", "2e", 0.1361, 0.25, 0.6317], ["Se", "2e", 0.0947, 0.25, 0.1315], ["Se", "2e", 0.6019, 0.25, 0.1188], ["Se", "2e", 0.6404, 0.25, 0.6198]], "relaxed_in": "r²SCAN+rVV10", "starting_structure": "a calculated one from the Alexandria database"}, "values": {"r²SCAN_gap_without_the_coupling_eV": 0.58, "r²SCAN_gap_with_the_coupling_eV": 0.0}, "ground_state": {"method": "r²SCAN+rVV10", "program": "dft", "energy_above_hull_meV_per_atom": 59, "magnetic_order": "none"}, "notes_on_the_results": {"notes": ["With the coupling any gap is under 0.05 eV in this functional, so there are no band edges to tell of."]}, "run_times": {"this_property": ["r²SCAN single point (14 atoms, 24 k-points): 13 s on 4 vCPUs (AMD EPYC).", "r²SCAN single point (14 atoms, 100 k-points): 9 s on 16 vCPUs (AMD EPYC).", "r²SCAN single point with band energies, 4 runs (14 atoms, 60 k-points): from 9 s (bands at 22 k-points) to 17 s (bands at 120 k-points) on 16 vCPUs (AMD EPYC), summing to 54 s.", "r²SCAN single point with band energies (14 atoms, 60 k-points, bands at 11 k-points): 20 s on 4 vCPUs (AMD EPYC).", "r²SCAN+SOC single point with band energies (14 atoms, 40 k-points, with a search for the band edges over many further k-points): 45 s on 16 vCPUs (AMD EPYC).", "Together these used 31 vCPU-minutes."]}}